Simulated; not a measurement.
{"formula": "Hf2ON2", "space_group": "P1", "property": "electric field gradients and quadrupole couplings", "method": {"name": "r²SCAN", "program": "dft", "known_error": "In our tests on 74 crystals, 83 quadrupole couplings of various elements lay typically 10% from the measured ones, and within 25% four times in five, though small ones can be far off."}, "notes": ["The gradients are for atoms at rest. Vzz is the tensor's principal value of largest size. A coupling is the size of eQVzz/h, for the isotope's tabulated quadrupole moment Q (Stone, IAEA, INDC(NDS)-0833, 2021). A site's number counts its element's sites in the structure's order.", "Spin–orbit coupling is left out, which can move the gradients at and beside Hf. In our tests it moved some heavy elements' by next to nothing, and Bi's in Bi₂Se₃ by over half.", "The remaining notes are on the crystal's structure and ground state.", "The gap in r²SCAN is typically 20 to 30% too narrow, by our tests."], "caution": "Some of these results are doubtful; see the notes after them.", "structure": {"cell": {"a": 8.687, "b": 8.694, "c": 8.712, "alpha": 109.42, "beta": 109.42, "gamma": 109.42}, "sites": [["Hf", "1a", 0, 0, 0], ["Hf", "1a", 0.004, 0.5007, 0.4923], ["Hf", "1a", 0.0421, 0.7842, 0.3203], ["Hf", "1a", 0.2206, 0.749, 0.043], ["Hf", "1a", 0.2471, 0.0381, 0.7791], ["Hf", "1a", 0.2557, 0.5307, 0.2738], ["Hf", "1a", 0.2832, 0.314, 0.5338], ["Hf", "1a", 0.4686, 0.2917, 0.249], ["Hf", "1a", 0.5013, 0.0687, 0.569], ["Hf", "1a", 0.509, 0.5634, 0.0704], ["Hf", "1a", 0.5479, 0.7825, 0.819], ["Hf", "1a", 0.7268, 0.2555, 0.0317], ["Hf", "1a", 0.7566, 0.5425, 0.7957], ["Hf", "1a", 0.7684, 0.0332, 0.2854], ["Hf", "1a", 0.7946, 0.8158, 0.5346], ["Hf", "1a", 0.9748, 0.2852, 0.7534], ["O", "1a", 0.2705, 0.9966, 0.0204], ["O", "1a", 0.2893, 0.5876, 0.5603], ["O", "1a", 0.4773, 0.9791, 0.7639], ["O", "1a", 0.483, 0.8156, 0.0492], ["O", "1a", 0.5353, 0.2933, 0.5094], ["O", "1a", 0.7085, 0.023, 0.507], ["O", "1a", 0.72, 0.2742, 0.3057], ["O", "1a", 0.9921, 0.5466, 0.7486], ["N", "1a", 0.0197, 0.7613, 0.5635], ["N", "1a", 0.0268, 0.2648, 0.5222], ["N", "1a", 0.0289, 0.0813, 0.7962], ["N", "1a", 0.2137, 0.2598, 0.254], ["N", "1a", 0.2224, 0.4932, 0.0099], ["N", "1a", 0.2514, 0.0724, 0.5505], ["N", "1a", 0.3091, 0.8095, 0.3202], ["N", "1a", 0.4968, 0.3026, 0.0136], ["N", "1a", 0.5139, 0.5239, 0.8157], ["N", "1a", 0.5292, 0.5662, 0.3316], ["N", "1a", 0.7394, 0.7586, 0.7362], ["N", "1a", 0.764, 0.3015, 0.8239], ["N", "1a", 0.7902, 0.7992, 0.2721], ["N", "1a", 0.7951, 0.0449, 0.0561], ["N", "1a", 0.9824, 0.4974, 0.2418], ["N", "1a", 0.9846, 0.771, 0.0541]], "relaxed_in": "r²SCAN", "starting_structure": "a calculated one from the Materials Project"}, "values": {"sites": {"Hf1": {"Vzz_1e21_V_per_m2": -17.4, "asymmetry": 0.44, "isotope": "177Hf", "quadrupole_coupling_size_MHz": 1420, "highest_NQR_line_MHz": 298}, "Hf2": {"Vzz_1e21_V_per_m2": -29.5, "asymmetry": 0.79, "isotope": "177Hf", "quadrupole_coupling_size_MHz": 2404, "highest_NQR_line_MHz": 481}, "Hf3": {"Vzz_1e21_V_per_m2": -16.4, "asymmetry": 0.77, "isotope": "177Hf", "quadrupole_coupling_size_MHz": 1337, "highest_NQR_line_MHz": 269}, "Hf4": {"Vzz_1e21_V_per_m2": -25.5, "asymmetry": 0.57, "isotope": "177Hf", "quadrupole_coupling_size_MHz": 2077, "highest_NQR_line_MHz": 430}, "Hf5": {"Vzz_1e21_V_per_m2": 30.4, "asymmetry": 0.35, "isotope": "177Hf", "quadrupole_coupling_size_MHz": 2476, "highest_NQR_line_MHz": 524}, "Hf6": {"Vzz_1e21_V_per_m2": 29.8, "asymmetry": 0.31, "isotope": "177Hf", "quadrupole_coupling_size_MHz": 2432, "highest_NQR_line_MHz": 516}, "Hf7": {"Vzz_1e21_V_per_m2": -11.4, "asymmetry": 0.16, "isotope": "177Hf", "quadrupole_coupling_size_MHz": 931, "highest_NQR_line_MHz": 199}, "Hf8": {"Vzz_1e21_V_per_m2": -24.4, "asymmetry": 0.56, "isotope": "177Hf", "quadrupole_coupling_size_MHz": 1990, "highest_NQR_line_MHz": 412}, "Hf9": {"Vzz_1e21_V_per_m2": -29.9, "asymmetry": 0.76, "isotope": "177Hf", "quadrupole_coupling_size_MHz": 2440, "highest_NQR_line_MHz": 491}, "Hf10": {"Vzz_1e21_V_per_m2": -18.2, "asymmetry": 0.65, "isotope": "177Hf", "quadrupole_coupling_size_MHz": 1479, "highest_NQR_line_MHz": 303}, "Hf11": {"Vzz_1e21_V_per_m2": -23.0, "asymmetry": 0.61, "isotope": "177Hf", "quadrupole_coupling_size_MHz": 1878, "highest_NQR_line_MHz": 387}, "Hf12": {"Vzz_1e21_V_per_m2": -11.5, "asymmetry": 0.32, "isotope": "177Hf", "quadrupole_coupling_size_MHz": 934, "highest_NQR_line_MHz": 198}, "Hf13": {"Vzz_1e21_V_per_m2": 31.3, "asymmetry": 0.24, "isotope": "177Hf", "quadrupole_coupling_size_MHz": 2554, "highest_NQR_line_MHz": 544}, "Hf14": {"Vzz_1e21_V_per_m2": 33.0, "asymmetry": 0.04, "isotope": "177Hf", "quadrupole_coupling_size_MHz": 2687, "highest_NQR_line_MHz": 576}, "Hf15": {"Vzz_1e21_V_per_m2": 24.4, "asymmetry": 0.74, "isotope": "177Hf", "quadrupole_coupling_size_MHz": 1987, "highest_NQR_line_MHz": 401}, "Hf16": {"Vzz_1e21_V_per_m2": -10.6, "asymmetry": 0.4, "isotope": "177Hf", "quadrupole_coupling_size_MHz": 861, "highest_NQR_line_MHz": 182}, "O1": {"Vzz_1e21_V_per_m2": -1.61, "asymmetry": 0.91, "isotope": "17O", "quadrupole_coupling_size_MHz": 0.996, "highest_NQR_line_MHz": 0.267}, "O2": {"Vzz_1e21_V_per_m2": -1.98, "asymmetry": 0.78, "isotope": "17O", "quadrupole_coupling_size_MHz": 1.22, "highest_NQR_line_MHz": 0.336}, "O3": {"Vzz_1e21_V_per_m2": -2.04, "asymmetry": 0.8, "isotope": "17O", "quadrupole_coupling_size_MHz": 1.26, "highest_NQR_line_MHz": 0.345}, "O4": {"Vzz_1e21_V_per_m2": 1.95, "asymmetry": 0.78, "isotope": "17O", "quadrupole_coupling_size_MHz": 1.21, "highest_NQR_line_MHz": 0.331}, "O5": {"Vzz_1e21_V_per_m2": 1.76, "asymmetry": 0.97, "isotope": "17O", "quadrupole_coupling_size_MHz": 1.09, "highest_NQR_line_MHz": 0.289}, "O6": {"Vzz_1e21_V_per_m2": 2.46, "asymmetry": 0.72, "isotope": "17O", "quadrupole_coupling_size_MHz": 1.52, "highest_NQR_line_MHz": 0.423}, "O7": {"Vzz_1e21_V_per_m2": 1.89, "asymmetry": 0.93, "isotope": "17O", "quadrupole_coupling_size_MHz": 1.17, "highest_NQR_line_MHz": 0.313}, "O8": {"Vzz_1e21_V_per_m2": 2.38, "asymmetry": 0.98, "isotope": "17O", "quadrupole_coupling_size_MHz": 1.47, "highest_NQR_line_MHz": 0.391}, "N1": {"Vzz_1e21_V_per_m2": -1.55, "asymmetry": 0.85, "Vzz_axis": "at 27° to its shortest bond (to Hf)", "isotope": "14N", "quadrupole_coupling_size_MHz": 0.765, "highest_NQR_line_MHz": 0.736}, "N2": {"Vzz_1e21_V_per_m2": 1.33, "asymmetry": 0.31, "Vzz_axis": "at 71° to its shortest bond (to Hf)", "isotope": "14N", "quadrupole_coupling_size_MHz": 0.658, "highest_NQR_line_MHz": 0.544}, "N3": {"Vzz_1e21_V_per_m2": 1.43, "asymmetry": 0.51, "Vzz_axis": "at 61° to its shortest bond (to Hf)", "isotope": "14N", "quadrupole_coupling_size_MHz": 0.706, "highest_NQR_line_MHz": 0.62}, "N4": {"Vzz_1e21_V_per_m2": 1.35, "asymmetry": 0.32, "Vzz_axis": "at 28° to its shortest bond (to Hf)", "isotope": "14N", "quadrupole_coupling_size_MHz": 0.667, "highest_NQR_line_MHz": 0.555}, "N5": {"Vzz_1e21_V_per_m2": 1.67, "asymmetry": 0.09, "Vzz_axis": "at 70° to its shortest bond (to Hf)", "isotope": "14N", "quadrupole_coupling_size_MHz": 0.823, "highest_NQR_line_MHz": 0.635}, "N6": {"Vzz_1e21_V_per_m2": 1.56, "asymmetry": 0.17, "Vzz_axis": "at 72° to its shortest bond (to Hf)", "isotope": "14N", "quadrupole_coupling_size_MHz": 0.771, "highest_NQR_line_MHz": 0.611}, "N7": {"Vzz_1e21_V_per_m2": -1.38, "asymmetry": 0.81, "Vzz_axis": "at 53° to its shortest bond (to Hf)", "isotope": "14N", "quadrupole_coupling_size_MHz": 0.68, "highest_NQR_line_MHz": 0.647}, "N8": {"Vzz_1e21_V_per_m2": 1.32, "asymmetry": 0.44, "Vzz_axis": "at 82° to its shortest bond (to Hf)", "isotope": "14N", "quadrupole_coupling_size_MHz": 0.651, "highest_NQR_line_MHz": 0.56}, "N9": {"Vzz_1e21_V_per_m2": 1.37, "asymmetry": 0.08, "Vzz_axis": "at 61° to its shortest bond (to Hf)", "isotope": "14N", "quadrupole_coupling_size_MHz": 0.676, "highest_NQR_line_MHz": 0.521}, "N10": {"Vzz_1e21_V_per_m2": -1.12, "asymmetry": 0.55, "Vzz_axis": "at 53° to its shortest bond (to Hf)", "isotope": "14N", "quadrupole_coupling_size_MHz": 0.553, "highest_NQR_line_MHz": 0.491}, "N11": {"Vzz_1e21_V_per_m2": -1.18, "asymmetry": 0.94, "Vzz_axis": "at 50° to its shortest bond (to Hf)", "isotope": "14N", "quadrupole_coupling_size_MHz": 0.583, "highest_NQR_line_MHz": 0.574}, "N12": {"Vzz_1e21_V_per_m2": 1.49, "asymmetry": 0.03, "Vzz_axis": "at 82° to its shortest bond (to Hf)", "isotope": "14N", "quadrupole_coupling_size_MHz": 0.736, "highest_NQR_line_MHz": 0.557}, "N13": {"Vzz_1e21_V_per_m2": 1.34, "asymmetry": 0.75, "Vzz_axis": "towards a neighbouring Hf", "isotope": "14N", "quadrupole_coupling_size_MHz": 0.661, "highest_NQR_line_MHz": 0.619}, "N14": {"Vzz_1e21_V_per_m2": 1.26, "asymmetry": 0.47, "Vzz_axis": "at 57° to its shortest bond (to Hf)", "isotope": "14N", "quadrupole_coupling_size_MHz": 0.624, "highest_NQR_line_MHz": 0.541}, "N15": {"Vzz_1e21_V_per_m2": 1.69, "asymmetry": 0.3, "Vzz_axis": "at 82° to its shortest bond (to Hf)", "isotope": "14N", "quadrupole_coupling_size_MHz": 0.834, "highest_NQR_line_MHz": 0.688}, "N16": {"Vzz_1e21_V_per_m2": 1.6, "asymmetry": 0.6, "Vzz_axis": "at 63° to its shortest bond (to Hf)", "isotope": "14N", "quadrupole_coupling_size_MHz": 0.788, "highest_NQR_line_MHz": 0.709}}}, "ground_state": {"method": "r²SCAN", "program": "dft", "energy_above_hull_meV_per_atom": 0, "magnetic_order": "none"}, "notes_on_the_results": {"notes": ["By Löwdin's projections, N15's p orbital along the axis of Vzz holds 1.41 electrons, and the two across it 1.45 each on average; N16's p orbital along the axis of Vzz holds 1.41 electrons, and the two across it 1.45 each on average; N5's p orbital along the axis of Vzz holds 1.41 electrons, and the two across it 1.45 each on average. These counts move charge from anions to cations, so they compare only between sites with like neighbours, and to about 0.03 electron. In our tests an imbalance of under 0.2 electron followed the gradient poorly.", "Where the asymmetry is near 1, Vzz's sign and axis say little."]}, "run_times": {"this_property": ["r²SCAN single point with electric field gradients (40 atoms, 96 k-points): 93 s on 16 vCPUs (AMD EPYC).", "r²SCAN single point (40 atoms, 96 k-points): 2.5 min on 16 vCPUs (AMD EPYC).", "Together these used 65 vCPU-minutes."]}}